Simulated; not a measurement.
{"material": "amorphous SiO₂/largely crystalline HfO₂ with an oxide layer of Nd, at 3.6×10¹⁴ cations/cm²", "family": "thinner and thicker dipole layers between amorphous silica and largely crystalline hafnia", "design": {"dopant": "Nd", "codopant": null, "share": 50, "cations": 4}, "added_cations_1e14_per_cm2": {"Nd": 3.63}, "method": "Learned potentials made this structure. NEP89 quenched the two films, and PET-MAD relaxed them, and then, with every mass set to 25 u, melted the middle of the stack at 5000 K, held it at 3200 K for 4.5 ps, cooled it to 1400 K in 9 ps and then to 100 K, and relaxed it. r²SCAN in our DFT code at 500 eV (PAW, Γ point, dipole correction) then relaxed it for up to 12 steps, towards 0.12 eV/Å. Atoms tagged 0 stayed where the potentials put them, and those tagged 2 moved as one body. The undoped stacks' and crystalline oxides' values were calculated beforehand in our DFT code, with the same PAW files. A threshold shift is the vacuum step of a blank, which is the same stack with a layer of HfO₂, less this stack's. The learned potential is poor for open 4f shells, so it melted La in place of Nd, and only the DFT relaxation tells the two apart. There Nd is trivalent, with its 4f electrons held in the core, so their levels are left out of the gap. The blank's layer has as many cations as this one. What HSE06 adds to the blank is taken from a blank with eight. No cell was tested for whether bonds still join the silica to the hafnia.", "check_against_measurements": "At this dose the method failed its check. With La, Al and Y, mean shifts from the blank were 0.165 V off, where predicting no shift gives 0.166, though the three came out in the measured order. From the stack with no layer, which wasn't the check's zero, they were 0.05 V off. The measured values were interpolated or scaled from other doses, and the other elements and quantities are unchecked at this one. No measured shift was compared for Nd.", "limits": "There is no silicon channel, gate metal or fixed charge, and the layer was put at the interface by hand. The potentials have no explicit long-range electrostatics. PET-MAD's energies favour large dipoles more than r²SCAN's do, so it probably exaggerates differences between layers. The slab's free faces can set its gap. The melt's height is fixed by an assumed volume for each oxide, which the added thickness mostly repeats.", "note": "This is one small glass. Its step scatters from glass to glass by 0.6 to 1.2 V, depending on the layer, so only the mean of many is a prediction. A state's shares are as our DFT code divides it among the atoms, and another division would give other shares.", "caution": "Some of these results are doubtful; see the notes after them.", "zero_of_the_shifts": "The blank only adds HfO₂ to HfO₂, which should shift nothing, yet its vacuum step lies 0.21 ± 0.05 V from that of the stack with no layer, for an unknown cause. So the zero of these shifts is unsure by about that much, and those from the blank were mostly more negative than the measured ones.", "threshold_shift_of_all_cells_V": {"mean": -0.3, "standard_error": 0.073, "cells": 127, "mean_from_the_stack_with_no_layer": -0.086}, "r2SCAN": {"vacuum_step_hafnia_less_silica_eV": -1.146, "slab_gap_eV": 4.019, "highest_filled_state_shares": {"Si": 0.0, "O": 0.95, "Hf": 0.02, "Nd": 0.03}, "lowest_empty_state_shares": {"Si": 0.0, "O": 0.42, "Hf": 0.57, "Nd": 0.01}, "threshold_shift_V": -0.432, "largest_force_left_eV_per_angstrom": 0.064, "dopants": {"Nd": {"effective_coordination_number": 5.01, "oxygen_bond_angstrom": 2.38, "share_of_its_oxygens_on_Si": 0.5, "share_of_its_oxygens_on_Hf": 0.67}}, "Si_O_Si_bridges": 42, "oxygens_on_one_Si": 12, "O_O_bonds": 0}, "structure_from_the_learned_potentials": {"cell_angstrom": [10.5, 10.5, 28.0], "elements": "Si O O O O Si O Si O O O O O O O O Si O O O O Si Si O Si Si Si Si O O O O O O O O O Si O O O Si Si O O O Si O Si Si Si Si O O Si O O O O O O O Si Si O O Si Si O Si O O O O O O O Hf O O O O O O Hf Hf Hf Hf Hf Hf Hf O O Hf Hf Hf Hf Hf Hf Hf Hf Hf Hf O O O O O Hf O O O Hf O O Hf O O O O O O O O O O O O O Hf O O Hf O O O O O Hf O O O O O O O O O O Nd O Nd Nd Nd", "tags": "0000011001100101111111111000100010000001101111100111010010010100111111102211121211121211122221211111122122122111212211122212221222112222111221121111111111", "positions_angstrom": [[9.438, 1.567, 7.391], [3.667, 6.087, 7.55], [10.252, 8.343, 5.77], [7.912, 2.169, 7.544], [0.241, 3.894, 8.672], [2.758, 9.844, 13.118], [3.947, 2.915, 14.238], [0.986, 3.529, 7.299], [6.335, 0.138, 7.305], [2.276, 9.005, 14.425], [4.605, 1.851, 11.715], [3.45, 8.221, 9.074], [4.907, 9.695, 5.414], [1.287, 2.299, 10.59], [9.073, 8.654, 8.27], [10.285, 8.146, 10.625], [0.281, 9.193, 11.757], [7.191, 1.281, 11.605], [1.917, 9.18, 11.898], [5.549, 7.98, 11.703], [4.379, 9.701, 13.166], [6.42, 7.064, 10.722], [1.089, 3.533, 11.637], [6.574, 8.805, 14.132], [10.005, 4.861, 9.728], [6.342, 1.71, 7.661], [2.511, 9.424, 8.484], [1.383, 8.343, 5.974], [7.038, 9.61, 16.568], [2.467, 2.821, 7.421], [5.47, 8.047, 7.354], [5.261, 2.635, 6.844], [8.904, 2.661, 15.172], [9.355, 0.16, 6.61], [1.267, 4.969, 6.625], [10.402, 2.577, 6.535], [9.43, 6.233, 9.01], [3.481, 10.419, 5.825], [10.253, 1.352, 8.785], [1.818, 10.396, 9.544], [5.461, 6.557, 9.51], [2.72, 5.62, 6.304], [3.464, 2.312, 12.74], [8.738, 4.152, 10.446], [5.868, 1.713, 9.242], [7.104, 5.913, 11.609], [2.766, 3.74, 15.2], [7.583, 8.795, 6.025], [6.082, 9.27, 6.49], [6.008, 2.039, 10.834], [5.311, 8.338, 13.243], [9.13, 7.734, 9.556], [2.229, 6.995, 5.54], [10.359, 0.211, 11.218], [9.071, 9.065, 6.681], [2.196, 9.582, 5.255], [7.868, 3.808, 12.992], [1.453, 8.596, 7.58], [3.56, 4.339, 5.637], [7.664, 7.933, 10.184], [3.37, 10.364, 7.466], [0.662, 4.946, 10.904], [4.518, 7.212, 8.363], [3.714, 2.834, 6.324], [0.262, 0.52, 14.948], [2.59, 3.586, 12.255], [1.097, 1.534, 15.896], [7.508, 4.349, 11.524], [2.58, 0.973, 13.096], [0.685, 0.95, 10.002], [6.21, 3.652, 10.885], [3.457, 1.497, 5.394], [0.321, 9.86, 20.718], [3.825, 2.086, 20.926], [10.122, 9.038, 13.197], [9.325, 8.774, 19.088], [10.494, 3.194, 12.751], [7.324, 0.614, 22.307], [4.853, 3.27, 18.833], [7.32, 9.86, 20.72], [2.624, 1.124, 16.283], [7.403, 5.828, 15.016], [2.071, 3.332, 19.097], [5.572, 7.02, 22.738], [7.513, 5.628, 18.784], [3.823, 0.612, 22.306], [8.513, 2.543, 17.15], [7.442, 9.385, 18.486], [3.288, 7.077, 15.62], [2.072, 8.451, 21.203], [9.073, 3.204, 21.222], [9.071, 4.578, 22.692], [2.074, 1.764, 22.742], [0.365, 8.971, 15.154], [5.573, 8.45, 21.202], [0.085, 0.141, 18.694], [0.331, 4.378, 18.56], [3.34, 2.02, 18.11], [7.449, 7.69, 15.674], [3.957, 5.049, 18.549], [3.741, 9.463, 18.542], [7.322, 5.87, 22.317], [3.822, 5.871, 22.317], [5.579, 8.789, 19.127], [9.072, 7.019, 22.738], [5.571, 9.825, 22.67], [9.656, 6.099, 18.714], [2.07, 4.578, 22.691], [5.573, 3.202, 21.223], [1.293, 7.332, 16.177], [7.342, 4.27, 17.394], [3.924, 8.739, 16.69], [0.322, 5.87, 22.316], [5.597, 5.919, 19.143], [3.82, 4.61, 20.738], [0.323, 0.614, 22.306], [4.75, 0.596, 17.942], [9.335, 7.709, 15.404], [4.483, 5.935, 16.719], [0.321, 4.612, 20.736], [5.572, 4.579, 22.691], [7.323, 4.612, 20.736], [2.022, 8.406, 19.102], [0.323, 2.089, 20.927], [9.075, 9.823, 22.671], [2.071, 7.02, 22.736], [2.168, 0.512, 18.852], [3.822, 7.334, 20.921], [0.321, 7.333, 20.919], [9.073, 8.449, 21.203], [9.135, 3.337, 19.106], [7.472, 7.371, 17.703], [2.074, 3.203, 21.223], [9.073, 1.762, 22.744], [7.322, 7.333, 20.92], [7.324, 2.088, 20.928], [8.588, 0.697, 18.279], [0.231, 1.768, 17.29], [0.57, 7.452, 18.097], [5.575, 1.763, 22.745], [2.073, 9.825, 22.671], [1.866, 5.832, 18.346], [10.033, 4.276, 16.768], [3.818, 9.859, 20.718], [0.342, 9.428, 17.182], [3.441, 3.598, 16.688], [1.334, 2.973, 15.11], [2.556, 5.26, 14.798], [4.532, 7.195, 14.057], [5.949, 4.195, 15.516], [6.618, 2.034, 16.19], [9.682, 4.757, 14.603], [8.879, 1.525, 13.136], [5.285, 0.258, 15.664]]}, "structure_after_r2SCAN": {"cell_angstrom": [10.5, 10.5, 28.0], "elements": "Si O O O O Si O Si O O O O O O O O Si O O O O Si Si O Si Si Si Si O O O O O O O O O Si O O O Si Si O O O Si O Si Si Si Si O O Si O O O O O O O Si Si O O Si Si O Si O O O O O O O Hf O O O O O O Hf Hf Hf Hf Hf Hf Hf O O Hf Hf Hf Hf Hf Hf Hf Hf Hf Hf O O O O O Hf O O O Hf O O Hf O O O O O O O O O O O O O Hf O O Hf O O O O O Hf O O O O O O O O O O Nd O Nd Nd Nd", "tags": "0000011001100101111111111000100010000001101111100111010010010100111111102211121211121211122221211111122122122111212211122212221222112222111221121111111111", "positions_angstrom": [[9.438, 1.567, 7.391], [3.667, 6.087, 7.55], [10.252, 8.343, 5.77], [7.912, 2.169, 7.544], [0.241, 3.894, 8.672], [2.691, 9.81, 13.12], [3.909, 2.846, 14.218], [0.986, 3.529, 7.299], [6.335, 0.138, 7.305], [2.184, 8.962, 14.405], [4.583, 1.796, 11.69], [3.45, 8.221, 9.074], [4.907, 9.695, 5.414], [1.287, 2.301, 10.577], [9.073, 8.654, 8.27], [10.267, 8.146, 10.601], [0.24, 9.186, 11.74], [7.173, 1.229, 11.627], [1.872, 9.152, 11.882], [5.508, 7.947, 11.677], [4.314, 9.644, 13.198], [6.407, 7.036, 10.713], [1.094, 3.532, 11.628], [6.433, 8.614, 14.161], [9.998, 4.859, 9.721], [6.342, 1.71, 7.661], [2.511, 9.424, 8.484], [1.383, 8.343, 5.974], [7.018, 9.449, 16.514], [2.467, 2.821, 7.421], [5.47, 8.047, 7.354], [5.261, 2.635, 6.844], [8.805, 2.506, 15.115], [9.355, 0.16, 6.61], [1.267, 4.969, 6.625], [10.402, 2.577, 6.535], [9.43, 6.233, 9.01], [3.481, 10.419, 5.825], [10.253, 1.352, 8.785], [1.818, 10.397, 9.542], [5.463, 6.532, 9.49], [2.72, 5.62, 6.304], [3.443, 2.264, 12.71], [8.72, 4.132, 10.399], [5.875, 1.695, 9.24], [7.094, 5.879, 11.593], [2.697, 3.629, 15.17], [7.583, 8.795, 6.025], [6.082, 9.27, 6.49], [6.006, 1.99, 10.843], [5.186, 8.233, 13.216], [9.11, 7.726, 9.549], [2.229, 6.995, 5.54], [10.345, 0.22, 11.209], [9.071, 9.065, 6.681], [2.196, 9.582, 5.255], [7.922, 3.754, 12.939], [1.453, 8.596, 7.58], [3.56, 4.339, 5.637], [7.646, 7.915, 10.182], [3.37, 10.364, 7.466], [0.65, 4.941, 10.902], [4.518, 7.212, 8.363], [3.714, 2.834, 6.324], [0.194, 0.417, 14.888], [2.6, 3.566, 12.232], [1.047, 1.404, 15.846], [7.509, 4.316, 11.498], [2.529, 0.94, 13.053], [0.687, 0.95, 9.998], [6.2, 3.605, 10.905], [3.457, 1.497, 5.394], [0.269, 9.705, 20.662], [3.773, 1.931, 20.871], [10.032, 9.023, 13.151], [9.279, 8.615, 19.034], [10.502, 3.187, 12.74], [7.272, 0.459, 22.251], [4.79, 3.125, 18.768], [7.268, 9.705, 20.664], [2.578, 0.98, 16.211], [7.325, 5.619, 15.043], [2.026, 3.192, 19.041], [5.52, 6.866, 22.682], [7.446, 5.476, 18.748], [3.771, 0.457, 22.25], [8.424, 2.384, 17.094], [7.394, 9.224, 18.43], [3.212, 6.934, 15.578], [2.02, 8.296, 21.147], [9.021, 3.049, 21.167], [9.018, 4.423, 22.636], [2.021, 1.609, 22.686], [0.279, 8.854, 15.11], [5.52, 8.296, 21.147], [0.031, -0.002, 18.644], [0.259, 4.218, 18.499], [3.279, 1.867, 18.042], [7.396, 7.501, 15.634], [3.882, 4.898, 18.513], [3.69, 9.316, 18.491], [7.269, 5.715, 22.261], [3.77, 5.716, 22.261], [5.526, 8.641, 19.072], [9.019, 6.864, 22.682], [5.519, 9.67, 22.614], [9.592, 5.939, 18.666], [2.018, 4.423, 22.636], [5.521, 3.048, 21.168], [1.231, 7.228, 16.123], [7.238, 4.08, 17.406], [3.899, 8.597, 16.632], [0.27, 5.715, 22.26], [5.53, 5.77, 19.09], [3.768, 4.456, 20.682], [0.271, 0.459, 22.25], [4.684, 0.443, 17.883], [9.272, 7.52, 15.28], [4.426, 5.79, 16.652], [0.269, 4.457, 20.68], [5.52, 4.424, 22.635], [7.27, 4.457, 20.681], [1.96, 8.265, 19.039], [0.27, 1.934, 20.871], [9.023, 9.668, 22.615], [2.019, 6.865, 22.68], [2.117, 0.359, 18.787], [3.77, 7.179, 20.865], [0.269, 7.178, 20.863], [9.02, 8.294, 21.147], [9.094, 3.155, 19.064], [7.429, 7.212, 17.657], [2.022, 3.048, 21.167], [9.021, 1.608, 22.689], [7.27, 7.178, 20.864], [7.272, 1.933, 20.872], [8.53, 0.543, 18.227], [0.189, 1.622, 17.246], [0.503, 7.306, 18.049], [5.523, 1.608, 22.689], [2.021, 9.67, 22.615], [1.793, 5.686, 18.276], [9.909, 4.112, 16.737], [3.765, 9.704, 20.662], [0.248, 9.294, 17.12], [3.391, 3.472, 16.645], [1.273, 2.856, 15.092], [2.449, 5.143, 14.777], [4.334, 7.081, 13.932], [5.835, 4.003, 15.591], [6.515, 1.865, 16.138], [9.535, 4.62, 14.59], [8.935, 1.506, 13.06], [5.234, 0.033, 15.655]]}, "notes_on_the_results": {"known_limit": "Where our DFT code holds a lanthanide's 4f shell in the core, it uses pslibrary's PAW files with an added f projector. That projector was set by agreement with VASP, so a repeat in VASP isn't wholly independent. "}, "run_times": ["melt and quench of 2 cells with the learned potential PET-MAD, 64 runs (154 atoms): 2,499 to 5,071 s each on 4 vCPUs (AMD EPYC, Intel Xeon).", "r²SCAN relaxation in our DFT code, 127 runs (154 atoms): 107 to 627 s each on 16 vCPUs (AMD EPYC, Intel Xeon).", "HSE06 single point in our DFT code, 4 runs (154 atoms): 523 to 857 s each on 16 vCPUs (AMD EPYC, Intel Xeon)."]}